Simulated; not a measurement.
{"formula": "FeRh4Ir4", "space_group": "I4/mmm", "property": "magnetocrystalline anisotropy and orbital moments", "method": {"name": "r²SCAN with spin–orbit coupling, in the projected form, by second variation, summed by tetrahedra", "program": "dft", "known_error": "On 20 ferromagnetic metals in our tests, given their measured structures and orders, it had the measured easy direction for 16 and the anisotropy constant within a factor of two for 10, but another order can reverse its sign. r²SCAN has no unique form for spins that can tilt. On 60 random magnets with small cells, in the DFT code but with smearing, older PAW data and coarser k-meshes, the spin–orbit part in its multicollinear form, which we trust less, differed from the projected form's by a median of 21%, and had the other sign for 6. In the projected form, second variation came within 10% of self-consistent runs for 56 of the 58 of those that had both."}, "notes": ["With so heavy an element, second variation can be a third off a self-consistent result.", "The anisotropy is for 0 K, and includes the dipolar energy. We haven't tested the orbital moments against measurements.", "The remaining notes are on the crystal's structure and ground state.", "r²SCAN puts the magnetic metals Cr, Fe and Co too low in energy beside many of their compounds, so one that has been made can seem unstable, most of all where that element is among its competing phases.", "r²SCAN can give a metal moments that are too large, or that the real one lacks, and can choose the wrong order."], "structure": {"cell": {"a": 8.077, "c": 3.799}, "sites": [["Fe", "2a", 0, 0, 0], ["Rh", "8i", 0.3298, 0, 0], ["Ir", "8h", 0.3347, 0.3347, 0]], "relaxed_in": "r²SCAN", "starting_structure": "a calculated one from the Alexandria database"}, "values": {"anisotropy_constant_MJ_per_m3": 5.84, "anisotropy_energy_meV_per_magnetic_atom": 4.5, "easy_axis": "c", "direction_is_clear_of_the_k_point_error": true, "spin_magnetisation_T": 0.2, "orbital_moments_μB": {"spins along c": {"Fe": 0.093, "Rh": 0.003, "Ir": 0.054}, "spins along [110]": {"Fe": 0.101, "Rh": -0.001, "Ir": 0.053}}}, "ground_state": {"method": "r²SCAN", "program": "dft", "energy_above_hull_meV_per_atom": 23, "magnetic_order": "ferromagnetic"}, "notes_on_the_results": {"notes": ["Spin–orbit coupling is added to the collinear state by second variation. In r²SCAN the spin moments within atomic spheres are Fe 3.11, Rh −0.05, Ir −0.18 μB.", "The easy axis is c. Spins at right angles to it, along [110], cost 4.52 meV per magnetic atom more, so K = 5.84 MJ/m³, to within about 0.51 from the k-points and how they are summed.", "In meV per magnetic atom, the energy along [110] less that along c is made of +3.72 from spin–orbit coupling in second variation with smearing, +0.78 from removing the smearing and +0.01 from the dipolar fields between the atoms (without a sample's shape). Half the change in each element's spin–orbit energy is Fe −0.39, Rh −0.51, Ir +3.73. That splits what two elements cause together equally between them, and would add up to the first part if second order were exact.", "Orbital moments are means over a site's atoms, projected on orthogonalised (Löwdin) atomic orbitals, in second variation, and positive where parallel to the atom's spin.", "The anisotropy field 2|K|/M would be 75.0 T and the hardness 13.84, but no field, magnetic hardness or energy product is given as a value where μ₀M is under 0.2 T.", "The dipolar part is summed over the spin density of the run without spin–orbit coupling. It leaves out each atom's field on itself, taking an atom to be all the points that lie nearest to it.", "In its projected form, r²SCAN sees the spin density only along the direction that is being tested, so a tilt of the spins away from that direction has no exchange field.", "The finest k-mesh has 9,720 points. The directions' energies are summed on it by tetrahedra, which have no smearing but converge more slowly with the k-mesh. The density, the spin and orbital moments and the elements' shares have a Gaussian smearing of 0.1 eV. The PAW data and the cutoff, of 627 eV, are the defaults of the DFT code."]}, "run_times": {"this_property": ["r²SCAN single point (9 atoms, 360 k-points, spin-polarised): 16 s on 4 vCPUs (Intel Xeon).", "NumPy and SciPy, dipolar sum over the spin density: 4 s on 4 vCPUs (Intel Xeon).", "r²SCAN single point with force-theorem magnetic anisotropy, continued from the converged state, 2 runs (9 atoms, 360 k-points, spin-polarised): 2.8 min (2,880-point k-mesh for the non-self-consistent bands) and 7.5 min (9,720-point k-mesh for the non-self-consistent bands) on 4 vCPUs (Intel Xeon).", "Together these used 43 vCPU-minutes."]}}